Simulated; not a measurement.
{"formula": "K2(H2O2)(C2O4)", "space_group": "C2/c", "property": "spin–orbit splittings at the band edges", "method": {"name": "r²SCAN with spin–orbit coupling", "program": "dft", "known_error": "In our tests on 11 semiconductors with no atom heavier than tellurium, r²SCAN's split-off energies were typically 5% under the measured ones (in Carrier and Wei, arXiv:cond-mat/0403409), while its gaps are usually too narrow, and its spin splittings have had only one test against measurement (Sakano et al., arXiv:1205.3005)."}, "notes": ["The bands, and so the gap, were made self-consistent with spin–orbit coupling, with no atom moved.", "The crystal has an inversion, which with time reversal keeps every level twofold, so no band's spins are split.", "Coordinates of k are in the reciprocal axes of the conventional cell.", "The remaining notes are on the crystal's structure and ground state.", "A real form can lie above another if it is made at high pressure or temperature. DFT can also misrank two forms, as r²SCAN puts rutile above anatase, and hcp Co above bcc.", "The gap in r²SCAN is typically 20 to 30% too narrow, by our tests."], "values": {"r²SCAN_gap_without_the_coupling_eV": 4.02, "r²SCAN_gap_with_the_coupling_eV": 4.02, "valence_top_at": "Γ", "conduction_bottom_at": "near k = (0.17, 0.11, 0.21)", "valence_spin_splitting_meV": 0, "valence_spin_splitting_coefficient_α_eV_Å": 0, "conduction_spin_splitting_meV": 0, "conduction_spin_splitting_coefficient_α_eV_Å": 0}, "structure": {"cell": {"a": 8.812, "b": 6.547, "c": 10.816, "beta": 107.67}, "sites": [["K", "8f", 0.1392, 0.1559, 0.136], ["H", "8f", 0.0156, 0.4054, 0.6452], ["C", "8f", 0.2251, 0.3177, 0.5505], ["O", "8f", 0.0471, 0.4946, 0.318], ["O", "8f", 0.1097, 0.2509, 0.5855], ["O", "8f", 0.1987, 0.0221, 0.4101]], "relaxed_in": "r²SCAN", "starting_structure": "a calculated one from the Materials Project"}, "ground_state": {"method": "r²SCAN", "program": "dft", "energy_above_hull_meV_per_atom": 317, "magnetic_order": "none"}, "notes_on_the_results": {"notes": ["Without the coupling, neither edge is a threefold level that lies clear of the other bands, so no split-off energy is given.", "The remaining notes are on the crystal's structure and ground state.", "The crystal lies 317 meV per atom above another structure of this formula, a measured one (COD 9010243) in space group P2_1/c."]}, "run_times": {"this_property": ["r²SCAN+SOC single point with band energies (24 atoms, 36 k-points, with a search for the band edges over many further k-points): 22 s on 16 vCPUs (Intel Xeon)."]}}